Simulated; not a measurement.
{"material": "amorphous Fe₇₁B₁₉P₁₀", "nominal_atomic_percent": {"B": 19.0, "Fe": 71.0, "P": 10.0}, "how_its_cells_were_made": "The learned potential PET-OMat-S 1.0 cooled 4 melts of about 100 atoms (starting temperature 2400 to 2500 K) at 65 to 70 K/ps, with its pressure corrected to DFT's, to 45% of their starting temperature, and then to 300 K in a few ps. VASP, in r²SCAN at one k-point, with collinear spin from a ferromagnetic start, then relaxed each glass's atoms and volume at 0 K. So fast a quench leaves more disorder than a real glass has, and the composition may really crystallise or unmix.", "cell": "Number 4 of 4. One cell's values scatter about the glass's.", "atoms_in_the_cell": {"B": 20, "Fe": 73, "P": 10}, "structure": {"method": "A learned potential's quench, relaxed in r²SCAN by VASP.", "cubic_cell_side_angstrom": 10.297, "positions_angstrom": {"B": [[5.69, 9.16, 7.42], [8.88, 9.1, 4.26], [0.31, 4.47, 2.79], [6.64, 2.15, 5.1], [3.71, 2.79, 1.25], [9.14, 7.75, 0.99], [9.32, 3.47, 3.67], [3.45, 4.38, 2.13], [4.34, 8.03, 7.37], [8.1, 1.16, 7.35], [5.48, 2.84, 4.01], [8.43, 7.29, 7.84], [1.32, 6.04, 5.83], [4.0, 1.12, 6.6], [2.74, 3.46, 5.02], [6.51, 4.91, 2.64], [2.08, 1.06, 3.07], [0.92, 7.6, 6.69], [6.0, 7.63, 0.77], [9.28, 1.77, 3.28]], "Fe": [[7.42, 2.79, 3.11], [10.23, 6.47, 2.41], [1.51, 10.03, 9.35], [0.14, 0.22, 4.41], [9.58, 3.16, 1.6], [7.54, 8.76, 2.18], [3.47, 2.65, 3.41], [4.61, 2.9, 5.86], [8.19, 1.12, 1.4], [9.98, 8.99, 2.46], [3.88, 6.19, 8.2], [1.44, 9.64, 6.5], [6.29, 6.76, 3.52], [9.61, 5.83, 0.06], [1.84, 5.47, 1.29], [8.5, 5.01, 2.84], [2.91, 1.72, 10.0], [7.07, 2.88, 7.07], [6.39, 7.25, 7.7], [10.09, 5.91, 7.39], [7.83, 1.65, 9.32], [4.76, 2.2, 8.25], [4.61, 4.76, 4.04], [7.96, 5.29, 8.51], [5.17, 6.76, 5.7], [0.32, 0.93, 2.01], [2.01, 4.99, 3.82], [0.25, 1.7, 10.01], [6.6, 9.93, 10.29], [6.9, 8.81, 5.33], [8.55, 7.17, 3.97], [6.18, 0.69, 6.62], [2.43, 8.1, 8.29], [4.2, 9.5, 5.95], [5.86, 5.9, 9.76], [4.77, 8.77, 1.9], [5.36, 3.39, 2.09], [7.76, 0.46, 3.94], [8.8, 2.28, 5.32], [3.5, 6.84, 3.5], [3.95, 0.9, 1.94], [9.61, 2.72, 7.76], [2.62, 9.4, 3.88], [3.92, 10.18, 8.21], [10.19, 8.16, 8.48], [5.6, 4.81, 7.22], [2.04, 1.76, 7.84], [5.08, 0.72, 4.3], [1.73, 3.05, 1.62], [7.32, 4.04, 0.75], [9.24, 8.54, 6.25], [0.81, 7.89, 0.39], [0.59, 7.76, 4.57], [2.83, 7.51, 5.87], [0.9, 2.71, 3.99], [9.9, 0.31, 7.94], [6.85, 4.39, 4.91], [7.8, 6.35, 6.03], [7.72, 7.8, 9.76], [10.01, 5.13, 4.81], [4.91, 5.87, 1.64], [1.22, 3.9, 6.36], [1.22, 3.92, 9.38], [5.04, 8.29, 9.36], [1.99, 9.78, 1.47], [3.36, 7.25, 0.43], [5.57, 1.92, 0.3], [3.29, 5.17, 6.03], [2.6, 1.24, 5.16], [3.79, 4.35, 10.16], [7.69, 9.47, 8.01], [7.53, 6.42, 1.38], [9.31, 9.75, 0.03]], "P": [[4.9, 8.52, 4.14], [0.54, 1.58, 6.16], [6.15, 0.43, 2.2], [8.7, 4.31, 6.46], [1.51, 6.23, 9.35], [9.23, 3.65, 9.72], [6.27, 3.61, 9.13], [3.17, 3.86, 7.93], [3.74, 9.84, 0.1], [1.79, 7.74, 2.42]]}}, "density": {"method": "The volume that VASP's r²SCAN gave after the learned potential's quench.", "known_error": "Against 31 measured amorphous metals it was 3% high on average, and its root-mean-square error in a change was 9%.", "g_per_cm3": 7.0}}